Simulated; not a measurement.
{"formula": "W3Se4S2", "space_group": "P-6m2", "property": "electric field gradients and quadrupole couplings", "method": {"name": "r²SCAN+rVV10", "program": "dft", "known_error": "In our tests on 74 crystals, 83 quadrupole couplings of various elements lay typically 10% from the measured ones, and within 25% four times in five, though small ones can be far off."}, "notes": ["The gradients are for atoms at rest. Vzz is the tensor's principal value of largest size. A coupling is the size of eQVzz/h, for the isotope's tabulated quadrupole moment Q (Stone, IAEA, INDC(NDS)-0833, 2021). A site's number counts its element's sites in the structure's order.", "Spin–orbit coupling is left out, which can move the gradients at and beside W. In our tests it moved some heavy elements' by next to nothing, and Bi's in Bi₂Se₃ by over half.", "We haven't compared a gradient at W1 and W2 with measurement, so the known error doesn't cover it.", "The remaining notes are on the crystal's structure and ground state.", "With spin–orbit coupling a gap in r²SCAN+rVV10 is usually too narrow, so it needn't be nearer the real one than the gap without."], "caution": "The crystal's structure or ground state is in some doubt; see the notes after the results.", "values": {"sites": {"W1": {"Vzz_1e21_V_per_m2": -19.2, "asymmetry": 0.0}, "W2": {"Vzz_1e21_V_per_m2": -15.6, "asymmetry": 0.0}, "Se1": {"Vzz_1e21_V_per_m2": -7.71, "asymmetry": 0.0}, "Se2": {"Vzz_1e21_V_per_m2": -7.97, "asymmetry": 0.0}, "S": {"Vzz_1e21_V_per_m2": -5.44, "asymmetry": 0.0, "Vzz_axis": "along c", "isotope": "33S", "quadrupole_coupling_size_MHz": 9.13, "highest_NQR_line_MHz": 4.57}}}, "structure": {"cell": {"a": 3.253, "c": 20.001}, "sites": [["W", "1a", 0, 0, 0], ["W", "2h", "1/3", "2/3", 0.3197], ["Se", "2g", 0, 0, 0.2356], ["Se", "2g", 0, 0, 0.4038], ["S", "2h", "1/3", "2/3", 0.0768]], "relaxed_in": "r²SCAN+rVV10", "starting_structure": "a calculated one from the Alexandria database"}, "ground_state": {"method": "r²SCAN+rVV10", "program": "dft", "energy_above_hull_meV_per_atom": 21, "magnetic_order": "none"}, "notes_on_the_results": {"notes": ["By Löwdin's projections, S's p orbital along the axis of Vzz holds 1.56 electrons, and the two across it 1.41 each on average. These counts move charge from anions to cations, so they compare only between sites with like neighbours, and to about 0.03 electron. In our tests an imbalance of under 0.2 electron followed the gradient poorly.", "The remaining notes are on the crystal's structure and ground state.", "At its size, the gap in r²SCAN+rVV10 is typically 20 to 40% too narrow, by our tests, and can be under half the real one."]}, "run_times": {"this_property": ["r²SCAN+rVV10 single point with electric field gradients (9 atoms, 288 k-points): 21 s on 4 vCPUs (AMD EPYC).", "r²SCAN+rVV10 single point (9 atoms, 288 k-points): 32 s on 4 vCPUs (AMD EPYC).", "Together these used 3.5 vCPU-minutes."]}}